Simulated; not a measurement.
{"formula": "ZnMo2O7", "space_group": "P2_1", "property": "Seebeck coefficient against doping and temperature", "of": {"carriers": "holes"}, "method": {"name": "Boltzmann equation at a constant relaxation time, on r²SCAN's bands with spin–orbit coupling", "program": "The DFT code and BoltzTraP2 26.3.1", "known_error": "In our only tests with gaps over 1 eV in r²SCAN, on three oxides and TiCoSb, whose gaps reach 2.2 eV, it fell short of all 14 measured coefficients, typically by a third. Our checks add no k-points between the lines that a note describes, so a value can occasionally be off by several times what they show, above all where many bands cross near an edge, as in a supercell."}, "notes": ["Each mass is that of one parabolic band with as many holes and the same conductivity or Seebeck coefficient.", "While one sign of carrier conducts, the coefficient depends on how the relaxation time changes with energy, and not on its length. The second set of values has scattering in proportion to the density of states, which in doped crystals missed measurements by more, nearly always falling short, and sometimes had the wrong sign.", "The highest power factor is sought among the dopings of 10¹⁷ to 10²¹ per cm³ that give the coefficient the carriers' own sign, and leave the Fermi level within 0.5 eV of the gap.", "Doping only moves the Fermi level in the static crystal's bands, which is crude at 10²¹ per cm³. Phonon drag and polarons are left out, and whether the crystal can be so doped or so heated isn't calculated.", "The remaining notes are on the crystal's structure and ground state.", "In a wide-gap oxide of Ti, V, Nb, Ta, Mo or W, the gap in r²SCAN is typically 0 to 15% below the measured edge of absorption, by our tests."], "caution": "Some of these results are doubtful; see the notes after them.", "structure": {"cell": {"a": 5.303, "b": 8.843, "c": 7.757, "beta": 84.76}, "sites": [["Zn", "2a", 0.148, 0, 0.3988], ["Mo", "2a", 0.3249, 0.4749, 0.8893], ["Mo", "2a", 0.3853, 0.6155, 0.3385], ["O", "2a", 0.0248, 0.5058, 0.8195], ["O", "2a", 0.1965, 0.4894, 0.4658], ["O", "2a", 0.2543, 0.7882, 0.409], ["O", "2a", 0.3099, 0.0889, 0.5983], ["O", "2a", 0.4023, 0.2853, 0.8654], ["O", "2a", 0.3266, 0.5333, 0.1191], ["O", "2a", 0.4558, 0.0772, 0.244]], "relaxed_in": "r²SCAN", "starting_structure": "a calculated one from the Alexandria database"}, "values": {"net_doping_per_cm3": [1e+18, 1e+19, 1e+20, 1e+21], "seebeck_coefficient_microvolt_per_K": {"300 K": [707, 508, 311, 122], "600 K": [757, 559, 360, 159], "900 K": [778, 580, 381, 178]}, "seebeck_coefficient_with_scattering_by_density_of_states_microvolt_per_K": {"300 K": [665, 466, 271, 93], "600 K": [731, 533, 335, 136], "900 K": [760, 561, 362, 161]}, "seebeck_coefficient_by_axis_microvolt_per_K": {"best conducting": {"300 K": [712, 514, 316, 126], "600 K": [759, 560, 361, 159], "900 K": [776, 578, 379, 175]}, "second": {"300 K": [686, 488, 290, 97], "600 K": [750, 551, 353, 158], "900 K": [790, 591, 393, 197]}, "third": {"300 K": [639, 440, 243, 67], "600 K": [735, 536, 339, 157], "900 K": [801, 603, 406, 219]}}, "conductivity_over_relaxation_time_1e18_per_ohm_m_s": {"300 K": [0.0057, 0.057, 0.56, 4.8], "600 K": [0.0038, 0.038, 0.38, 3.3], "900 K": [0.0027, 0.027, 0.26, 2.3]}, "conductivity_over_relaxation_time_by_axis_1e18_per_ohm_m_s": {"best conducting": {"300 K": [0.015, 0.15, 1.4, 13], "600 K": [0.01, 0.1, 0.99, 8.8], "900 K": [0.007, 0.07, 0.69, 6.2]}, "second": {"300 K": [0.0019, 0.019, 0.19, 1.4], "600 K": [0.0011, 0.011, 0.11, 0.93], "900 K": [0.0008, 0.008, 0.079, 0.7]}, "third": {"300 K": [0.00054, 0.0053, 0.049, 0.25], "600 K": [0.00024, 0.0024, 0.023, 0.18], "900 K": [0.00017, 0.0017, 0.017, 0.15]}}, "fermi_level_below_the_valence_band_top_eV": {"300 K": [-0.15, -0.09, -0.03, 0.04], "600 K": [-0.37, -0.25, -0.13, 0.01], "900 K": [-0.59, -0.41, -0.23, -0.04]}, "conductivity_mass_in_electron_masses": {"300 K": [4.9, 4.9, 5.0, 5.9], "600 K": [7.4, 7.4, 7.5, 8.5], "900 K": [11, 11, 11, 12]}, "seebeck_mass_in_electron_masses": {"300 K": [5.2, 5.2, 5.2, 4.6], "600 K": [3.9, 3.9, 3.8, 3.3], "900 K": [3.0, 3.0, 3.0, 2.6]}, "highest_power_factor_over_relaxation_time_1e10_W_per_m_K2_s": {"300 K": 8.2, "600 K": 8.8, "900 K": 7.5}, "doping_at_that_power_factor_per_cm3": {"300 K": 5e+20, "600 K": 7e+20, "900 K": 8e+20}, "seebeck_coefficient_at_that_power_factor_microvolt_per_K": {"300 K": 177, "600 K": 197, "900 K": 202}, "gap_of_these_bands_eV": 3.65}, "ground_state": {"method": "r²SCAN", "program": "dft", "energy_above_hull_meV_per_atom": 52, "magnetic_order": "none"}, "notes_on_the_results": {"notes": ["The bands have a gap of 3.65 eV, against a gap of 3.67 eV without spin–orbit coupling.", "Within 0.3 eV of their top, the valence bands have maxima at the zone-boundary point k = (0.5, 0, 0) (one valley), at the zone-boundary point k = (0.5, 0.5, 0) (one valley, 0.05 eV lower) and at the zone-boundary point k = (0, 0, 0.5) (one valley, in one spin–orbit branch, 0.15 eV lower). Here k is in the reciprocal axes of the conventional cell. Valleys with a barrier of under 15 meV between them count as one. Where the coupling parts the spins, a valley that is named for a point may lie beside it. Where two bands cross, the interpolation can make the crossing look like a valley.", "The sums count the calculated bands' states within 1.2 eV of the band edges, with BoltzTraP2's limit on the Fermi function's argument (fd._FD_XMAX) set to 60. For the second set, our script finds the mean squared velocity at each energy in bins of 0.005 meV, on up to eight randomly shifted k-meshes.", "BoltzTraP2 interpolated the bands from 280 k-points that symmetry leaves distinct, and misses further points near the edges by about 1 meV. The crystal's lattice planes lie up to 8.8 Å apart, so each k-point near a band edge was put on a line of 12 across the zone, at right angles to those planes. As a check, the sums were repeated with lines of half as many, and with a Fourier series that is smoother from one line to the next, each time with other random shifts. That changes the given tables of Seebeck coefficients and conductivities by 4% or less, with a coefficient's size taken as at least 86 μV/K and at most 500.", "The values without an axis are for grains of all orientations side by side. In so low a symmetry the axes are the conductivity's principal ones, which are found anew at each doping and temperature. It can conduct under 5% as well along the third as it does at best, so the coefficient there is of little use.", "The remaining notes are on the crystal's structure and ground state.", "The crystal's relaxation moved far from the starting structure."]}, "run_times": {"this_property": ["r²SCAN+SOC single point with band energies, 2 runs (20 atoms, 36 k-points): 37 s (bands at 42 k-points) and 59 s (bands at 74 k-points) on 16 vCPUs (AMD EPYC).", "r²SCAN+SOC single point with band energies (20 atoms, 36 k-points, bands at 194 k-points): 2.5 min on 16 vCPUs (Intel Xeon).", "BoltzTraP2, band interpolation and Boltzmann transport, 3 runs (20 atoms, 46 bands): from 30 s to 43 s (both of those: 280 irreducible k-points) on 4 vCPUs (AMD EPYC), summing to 1.8 min.", "BoltzTraP2, band interpolation and search for valleys (20 atoms, 46 bands, 92 irreducible k-points): 2 s on 4 vCPUs (AMD EPYC).", "Together these used 73 vCPU-minutes."]}}